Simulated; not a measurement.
{"formula": "BaWTeO5F2", "space_group": "P2_1/c", "property": "Seebeck coefficient against doping and temperature", "of": {"carriers": "electrons"}, "method": {"name": "Boltzmann equation at a constant relaxation time, on r²SCAN's bands with spin–orbit coupling", "program": "The DFT code and BoltzTraP2 26.3.1", "known_error": "In our only tests with gaps over 1 eV in r²SCAN, on three oxides and TiCoSb, whose gaps reach 2.2 eV, it fell short of all 14 measured coefficients, typically by a third. Our checks add no k-points between the lines that a note describes, so a value can occasionally be off by several times what they show, above all where many bands cross near an edge, as in a supercell."}, "notes": ["Each mass is that of one parabolic band with as many electrons and the same conductivity or Seebeck coefficient.", "The values without an axis are for grains of all orientations side by side. In so low a symmetry the axes are the conductivity's principal ones, which are found anew at each doping and temperature.", "While one sign of carrier conducts, the coefficient depends on how the relaxation time changes with energy, and not on its length. The second set of values has scattering in proportion to the density of states, which in doped crystals missed measurements by more, nearly always falling short, and sometimes had the wrong sign.", "Doping only moves the Fermi level in the static crystal's bands, which is crude at 10²¹ per cm³. Phonon drag and polarons are left out, and whether the crystal can be so doped or so heated isn't calculated.", "The remaining notes are on the crystal's structure and ground state.", "In a wide-gap oxide of Ti, V, Nb, Ta, Mo or W, the gap in r²SCAN is typically 0 to 15% below the measured edge of absorption, by our tests."], "caution": "Some of these results are doubtful; see the notes after them.", "structure": {"cell": {"a": 5.488, "b": 9.968, "c": 12.33, "beta": 115.14}, "sites": [["Ba", "4e", 0.0793, 0.044, 0.3378], ["W", "4e", 0.3875, 0.2349, 0.641], ["Te", "4e", 0.4287, 0.6114, 0.5714], ["O", "4e", 0.2657, 0.736, 0.7684], ["O", "4e", 0.2885, 0.0984, 0.15], ["O", "4e", 0.2925, 0.1617, 0.7588], ["O", "4e", 0.2897, 0.5147, 0.408], ["O", "4e", 0.4083, 0.2495, 0.9852], ["F", "4e", 0.0002, 0.6715, 0.9718], ["F", "4e", 0.4163, 0.0309, 0.5999]], "relaxed_in": "r²SCAN", "starting_structure": "a measured one from the Crystallography Open Database"}, "values": {"net_doping_per_cm3": [1e+18, 1e+19, 1e+20, 1e+21], "seebeck_coefficient_microvolt_per_K": {"300 K": [-685, -486, -288, -85], "600 K": [-739, -541, -342, -146], "900 K": [-786, -588, -390, -197]}, "seebeck_coefficient_with_scattering_by_density_of_states_microvolt_per_K": {"300 K": [-648, -450, -255, -75], "600 K": [-724, -525, -328, -137], "900 K": [-772, -574, -376, -184]}, "seebeck_coefficient_by_axis_microvolt_per_K": {"best conducting": {"300 K": [-680, -482, -283, -78], "600 K": [-729, -530, -332, -132], "900 K": [-776, -577, -379, -187]}, "second": {"300 K": [-693, -495, -296, -93], "600 K": [-756, -558, -360, -167], "900 K": [-802, -604, -406, -213]}, "third": {"300 K": [-687, -489, -292, -101], "600 K": [-743, -545, -346, -148], "900 K": [-773, -574, -376, -176]}}, "conductivity_over_relaxation_time_1e18_per_ohm_m_s": {"300 K": [0.0054, 0.054, 0.52, 4.0], "600 K": [0.0033, 0.033, 0.32, 2.6], "900 K": [0.0024, 0.024, 0.24, 2.1]}, "conductivity_over_relaxation_time_by_axis_1e18_per_ohm_m_s": {"best conducting": {"300 K": [0.01, 0.1, 0.99, 7.3], "600 K": [0.0058, 0.058, 0.57, 4.5], "900 K": [0.0041, 0.041, 0.41, 3.5]}, "second": {"300 K": [0.0053, 0.053, 0.52, 4.1], "600 K": [0.0035, 0.035, 0.35, 3.0], "900 K": [0.0029, 0.028, 0.28, 2.6]}, "third": {"300 K": [0.00073, 0.0072, 0.07, 0.55], "600 K": [0.00046, 0.0046, 0.045, 0.38], "900 K": [0.00034, 0.0034, 0.033, 0.29]}}, "fermi_level_above_the_conduction_band_bottom_eV": {"300 K": [-0.15, -0.09, -0.03, 0.05], "600 K": [-0.36, -0.24, -0.12, 0.01], "900 K": [-0.58, -0.4, -0.22, -0.03]}, "conductivity_mass_in_electron_masses": {"300 K": [5.2, 5.2, 5.4, 7.1], "600 K": [8.6, 8.7, 8.8, 11], "900 K": [12, 12, 12, 13]}, "seebeck_mass_in_electron_masses": {"300 K": [4.4, 4.4, 4.3, 3.0], "600 K": [3.4, 3.4, 3.3, 3.0], "900 K": [3.2, 3.2, 3.2, 3.1]}, "highest_power_factor_over_relaxation_time_1e10_W_per_m_K2_s": {"300 K": 5.5, "600 K": 6.1, "900 K": 8.3}, "doping_at_that_power_factor_per_cm3": {"300 K": 3e+20, "600 K": 6e+20, "900 K": 1e+21}, "seebeck_coefficient_at_that_power_factor_microvolt_per_K": {"300 K": -192, "600 K": -194, "900 K": -197}, "gap_of_these_bands_eV": 3.63}, "ground_state": {"method": "r²SCAN", "program": "dft", "energy_above_hull_meV_per_atom": 0, "magnetic_order": "none"}, "notes_on_the_results": {"notes": ["The electrons are so heavy that they may hop rather than move in bands, which the calculation assumes.", "The bands have a gap of 3.63 eV, against a gap of 3.68 eV without spin–orbit coupling.", "Within 0.3 eV of their bottom, the conduction bands have minima at the zone-boundary point k = (0.5, 0, 0) (one valley), at the zone-boundary point k = (0.5, 0.5, 0) (one valley, 0.12 eV higher), at a point near k = (0.39, 0.36, −0.03) (2 valleys, 0.21 eV higher), at the zone-boundary point k = (0.5, 0, −0.5) (one valley, 0.24 eV higher) and further off at other points. Here k is in the reciprocal axes of the conventional cell. Valleys with a barrier of under 15 meV between them count as one. Where two bands cross, the interpolation can make the crossing look like a valley.", "The sums count the calculated bands' states within 1.2 eV of the band edges, with BoltzTraP2's limit on the Fermi function's argument (fd._FD_XMAX) set to 60. For the second set, our script finds the mean squared velocity at each energy in bins of 0.005 meV, on up to eight randomly shifted k-meshes.", "BoltzTraP2 interpolated the bands from 289 k-points that symmetry leaves distinct, and misses further points near the edges by about 1 meV. The crystal's lattice planes lie up to 11.2 Å apart, so each k-point near a band edge was put on a line of 12 across the zone, at right angles to those planes. As a check, the sums were repeated with lines of half as many, and with a Fourier series that is smoother from one line to the next, each time with other random shifts. That changes the given tables of Seebeck coefficients and conductivities by 3% or less, with a coefficient's size taken as at least 86 μV/K and at most 500.", "The highest power factor is sought among the dopings of 10¹⁷ to 10²¹ per cm³ that give the coefficient the carriers' own sign, and leave the Fermi level within 0.5 eV of the gap. At 900 K it is still rising at one of those limits."]}, "run_times": {"this_property": ["r²SCAN+SOC single point with band energies, 2 runs (40 atoms, 16 k-points): 2.0 min (bands at 26 k-points) and 3.9 min (bands at 109 k-points) on 16 vCPUs (Intel Xeon).", "r²SCAN+SOC single point with band energies, 2 runs (40 atoms, 16 k-points, bands at 92 k-points): 2.6 to 9.7 min each on 16 vCPUs (Intel Xeon).", "BoltzTraP2, band interpolation and Boltzmann transport, 3 runs (40 atoms, 28 bands): from 13 s (148 irreducible k-points) to 14 s (289 irreducible k-points) on 4 vCPUs (AMD EPYC), summing to 41 s.", "BoltzTraP2, band interpolation and search for valleys (40 atoms, 28 bands, 111 irreducible k-points): 2 s on 4 vCPUs (Intel Xeon).", "Together these used 4.9 vCPU-hours."]}}